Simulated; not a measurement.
{"material": "amorphous SiO₂/largely crystalline HfO₂ with an oxide layer of 75% La and 25% Sm", "family": "dipole layers between amorphous silica and largely crystalline hafnia", "design": {"dopant": "La", "codopant": "Sm", "share": 25}, "added_cations_1e14_per_cm2": {"La": 5.44, "Sm": 1.81}, "method": "Learned potentials made this structure. NEP89 quenched the two films, and PET-MAD relaxed them, and then, with every mass set to 25 u, melted the middle of the stack at 5000 K, held it at 3200 K for 4.5 ps, cooled it to 1400 K in 9 ps and then to 100 K, and relaxed it. r²SCAN in our DFT code at 500 eV (PAW, Γ point, dipole correction) then relaxed it for up to 12 steps, towards 0.12 eV/Å. Atoms tagged 0 stayed where the potentials put them, and those tagged 2 moved as one body. The undoped stacks' and crystalline oxides' values were calculated beforehand in our DFT code, with the same PAW files. A threshold shift is the vacuum step of a blank, which is the same stack with a layer of HfO₂, less this stack's. The learned potential is poor for open 4f shells, so it melted Y in place of Sm, and only the DFT relaxation tells the two apart. There Sm is trivalent, with its 4f electrons held in the core, so their levels are left out of the gap.", "check_against_measurements": "This method missed its check: for six elements, differences between mean shifts were 0.32 V off, where 0.25 was allowed and predicting no change gives 0.44. That supports a large change's direction, and not its size. The other quantities are unchecked. No measured shift was compared for Sm.", "limits": "There is no silicon channel, gate metal or fixed charge, and the layer was put at the interface by hand. The potentials have no explicit long-range electrostatics. PET-MAD's energies favour large dipoles more than r²SCAN's do, so it probably exaggerates differences between layers. The slab's free faces can set its gap. The melt's height is fixed by an assumed volume for each oxide, which the added thickness mostly repeats.", "note": "This is one small glass. Its step scatters from glass to glass by 0.6 to 1.2 V, depending on the layer, so only the mean of many is a prediction. A state's shares are as our DFT code divides it among the atoms, and another division would give other shares.", "caution": "Some of these results are doubtful; see the notes after them.", "zero_of_the_shifts": "The blank only adds HfO₂ to HfO₂, which should shift nothing, yet its vacuum step lies 0.26 ± 0.05 V from that of the stack with no layer, for an unknown cause. So the zero of these shifts is unsure by about that much, and those from the blank were mostly more negative than the measured ones.", "threshold_shift_of_all_cells_V": {"mean": -0.629, "standard_error": 0.072, "cells": 127, "mean_from_the_stack_with_no_layer": -0.373}, "r2SCAN": {"vacuum_step_hafnia_less_silica_eV": -0.743, "slab_gap_eV": 4.096, "highest_filled_state_shares": {"O": 0.94, "Si": 0.0, "Hf": 0.06, "La": 0.0, "Sm": 0.0}, "lowest_empty_state_shares": {"O": 0.33, "Si": 0.0, "Hf": 0.39, "La": 0.26, "Sm": 0.02}, "threshold_shift_V": -0.348, "largest_force_left_eV_per_angstrom": 0.14, "dopants": {"La": {"effective_coordination_number": 4.65, "oxygen_bond_angstrom": 2.358, "share_of_its_oxygens_on_Si": 0.6, "share_of_its_oxygens_on_Hf": 0.44}, "Sm": {"effective_coordination_number": 6.46, "oxygen_bond_angstrom": 2.402, "share_of_its_oxygens_on_Si": 0.14, "share_of_its_oxygens_on_Hf": 0.86}}, "Si_O_Si_bridges": 39, "oxygens_on_one_Si": 18, "O_O_bonds": 0}, "structure_from_the_learned_potentials": {"cell_angstrom": [10.5, 10.5, 30.0], "elements": "O O O Si O O Si Si O O O O O O Si O O Si Si O O O Si O O Si Si Si Si O O O Si Si O O O O O O O O O Si O Si O O O O O O Si Si Si O Si O Si O Si O O Si O Si Si O O O O O O O Hf Hf O O O Hf O O O Hf O Hf Hf O O O O Hf O Hf O O Hf O Hf O Hf O O Hf O Hf O O O O O O Hf O O O O Hf Hf Hf O O O O O Hf O Hf O O O Hf Hf Hf O O Hf O Hf O O O O O O O O La O O O O O La La O O La La O Sm Sm La O", "tags": "01010100010011000111100111110000001010000111001100110011100000001111001121211112211112222111111121111222212212222111221122211112121121122122112111111111111111111111", "positions_angstrom": [[1.491, 1.993, 9.042], [4.602, 7.806, 19.925], [9.067, 2.102, 5.536], [5.519, 8.125, 13.677], [9.126, 8.83, 7.694], [2.256, 4.367, 10.421], [10.117, 4.784, 8.418], [3.852, 3.66, 6.705], [1.049, 8.034, 7.761], [5.257, 8.441, 10.115], [8.272, 7.332, 5.694], [5.706, 0.946, 8.263], [7.486, 2.136, 10.019], [0.295, 10.192, 9.054], [5.2, 6.271, 7.32], [8.322, 10.027, 5.499], [3.523, 3.583, 8.265], [0.761, 0.879, 9.998], [6.019, 7.515, 19.154], [0.948, 7.568, 15.387], [9.749, 8.95, 12.568], [2.605, 4.09, 5.793], [10.39, 8.672, 8.696], [1.905, 0.285, 11.039], [1.002, 7.188, 12.4], [8.568, 2.1, 11.34], [5.842, 9.567, 11.05], [0.877, 5.989, 15.8], [1.323, 4.971, 6.168], [8.034, 4.657, 5.89], [4.728, 7.453, 6.314], [4.507, 6.543, 8.767], [7.152, 0.854, 9.014], [3.943, 8.838, 6.61], [9.104, 6.328, 11.927], [4.949, 4.838, 6.615], [10.089, 4.795, 10.002], [9.481, 3.463, 7.714], [6.614, 1.457, 5.817], [8.233, 0.871, 7.795], [0.058, 4.29, 5.428], [7.062, 10.178, 10.131], [2.882, 1.066, 13.23], [3.897, 7.908, 9.451], [1.112, 4.947, 7.796], [1.286, 8.006, 6.148], [10.003, 1.534, 10.78], [3.602, 2.228, 10.62], [4.82, 10.1, 6.183], [6.773, 6.34, 7.581], [10.074, 5.122, 15.426], [10.135, 7.895, 10.088], [9.26, 3.594, 6.097], [5.319, 1.043, 6.673], [2.598, 3.093, 9.574], [2.803, 7.583, 10.515], [3.293, 0.979, 11.663], [9.29, 6.03, 7.778], [9.034, 8.709, 6.069], [0.013, 8.662, 5.42], [8.076, 6.075, 6.697], [2.578, 8.879, 5.76], [1.52, 6.485, 5.671], [8.101, 0.973, 6.172], [0.979, 0.57, 17.577], [8.787, 5.056, 10.976], [10.086, 7.607, 11.716], [8.027, 1.22, 12.552], [3.565, 8.89, 8.189], [4.25, 2.17, 6.277], [4.664, 0.106, 11.479], [8.665, 3.649, 11.813], [6.965, 5.511, 23.874], [1.98, 4.12, 20.41], [4.253, 5.748, 23.974], [1.091, 5.848, 19.469], [8.288, 5.711, 17.888], [6.198, 0.854, 20.505], [7.512, 7.839, 19.755], [4.37, 1.846, 24.013], [8.277, 0.397, 24.016], [7.609, 0.761, 16.238], [7.581, 3.958, 20.707], [7.777, 1.97, 19.823], [7.78, 3.723, 16.202], [7.034, 7.439, 23.187], [1.471, 3.704, 22.404], [5.331, 7.461, 24.406], [0.051, 3.629, 23.993], [7.499, 5.276, 10.092], [8.551, 0.177, 19.245], [3.055, 4.291, 17.093], [2.779, 1.023, 20.449], [1.033, 8.956, 16.936], [8.395, 1.478, 21.674], [2.078, 8.253, 18.433], [9.627, 9.219, 23.809], [3.3, 2.51, 18.128], [4.148, 5.499, 20.267], [3.127, 5.59, 18.515], [8.353, 5.798, 19.933], [8.093, 8.197, 24.58], [8.38, 6.322, 22.042], [9.243, 5.248, 23.567], [5.76, 2.095, 22.58], [3.01, 9.284, 19.887], [2.784, 2.255, 22.931], [4.963, 5.536, 22.159], [0.449, 1.994, 21.767], [2.399, 5.161, 23.41], [3.048, 0.138, 24.173], [8.552, 9.152, 22.098], [6.455, 4.017, 22.425], [4.242, 10.304, 18.674], [3.275, 9.464, 21.892], [1.136, 3.374, 17.184], [10.326, 6.908, 24.053], [4.242, 9.075, 23.643], [9.324, 0.432, 17.288], [9.576, 4.263, 17.242], [4.7, 3.796, 24.488], [5.561, 0.156, 24.133], [8.088, 3.436, 23.472], [10.2, 10.226, 15.49], [0.796, 9.86, 20.406], [9.487, 9.058, 20.082], [5.875, 7.834, 17.565], [9.454, 1.94, 23.35], [4.728, 3.589, 20.485], [0.275, 0.491, 23.96], [10.075, 7.101, 20.022], [6.303, 2.372, 16.492], [6.897, 0.256, 22.507], [4.523, 1.737, 19.639], [2.678, 9.699, 15.817], [2.946, 7.489, 23.869], [1.756, 0.359, 22.44], [6.152, 6.734, 14.173], [1.363, 6.966, 22.662], [5.868, 8.91, 22.24], [0.175, 5.301, 22.022], [2.299, 5.246, 15.433], [0.905, 8.935, 22.776], [9.764, 9.0, 17.924], [9.266, 2.333, 18.203], [2.38, 6.728, 20.87], [0.693, 5.993, 17.459], [2.418, 1.45, 15.715], [6.253, 2.29, 18.422], [3.924, 8.06, 13.359], [6.036, 5.858, 19.424], [4.929, 4.951, 11.816], [4.701, 1.228, 15.966], [2.928, 5.826, 12.076], [6.605, 5.843, 16.189], [6.409, 8.848, 12.403], [5.966, 9.21, 14.827], [8.208, 10.036, 13.985], [1.755, 9.066, 13.469], [10.004, 4.548, 19.357], [4.804, 9.613, 16.621], [1.184, 2.169, 19.216], [5.61, 4.187, 10.068], [4.952, 4.073, 16.373]]}, "structure_after_r2SCAN": {"cell_angstrom": [10.5, 10.5, 30.0], "elements": "O O O Si O O Si Si O O O O O O Si O O Si Si O O O Si O O Si Si Si Si O O O Si Si O O O O O O O O O Si O Si O O O O O O Si Si Si O Si O Si O Si O O Si O Si Si O O O O O O O Hf Hf O O O Hf O O O Hf O Hf Hf O O O O Hf O Hf O O Hf O Hf O Hf O O Hf O Hf O O O O O O Hf O O O O Hf Hf Hf O O O O O Hf O Hf O O O Hf Hf Hf O O Hf O Hf O O O O O O O O La O O O O O La La O O La La O Sm Sm La O", "tags": "01010100010011000111100111110000001010000111001100110011100000001111001121211112211112222111111121111222212212222111221122211112121121122122112111111111111111111111", "positions_angstrom": [[1.491, 1.993, 9.042], [5.071, 7.921, 19.56], [9.067, 2.102, 5.536], [5.812, 7.974, 13.484], [9.126, 8.83, 7.694], [2.29, 4.251, 10.524], [10.117, 4.784, 8.418], [3.852, 3.66, 6.705], [1.049, 8.034, 7.761], [5.454, 8.462, 9.878], [8.272, 7.332, 5.694], [5.706, 0.946, 8.263], [7.508, 2.152, 9.985], [0.289, 10.172, 9.128], [5.2, 6.271, 7.32], [8.322, 10.027, 5.499], [3.523, 3.583, 8.265], [0.783, 0.892, 10.012], [6.489, 7.648, 18.801], [1.301, 7.693, 14.923], [10.023, 8.909, 12.398], [2.605, 4.09, 5.793], [10.39, 8.672, 8.696], [2.011, 0.345, 10.999], [1.11, 6.957, 12.218], [8.582, 2.113, 11.321], [5.967, 9.515, 10.933], [1.266, 6.136, 15.375], [1.323, 4.971, 6.168], [8.034, 4.657, 5.89], [4.728, 7.453, 6.314], [4.507, 6.543, 8.767], [7.152, 0.854, 9.014], [3.943, 8.838, 6.61], [9.107, 6.329, 11.918], [4.949, 4.838, 6.615], [10.108, 4.775, 10.0], [9.481, 3.463, 7.714], [6.614, 1.457, 5.817], [8.233, 0.871, 7.795], [0.058, 4.29, 5.428], [7.198, 10.182, 10.098], [3.167, 1.444, 12.969], [3.99, 7.948, 9.457], [1.112, 4.947, 7.796], [1.286, 8.006, 6.148], [10.043, 1.556, 10.809], [3.792, 2.163, 10.333], [4.82, 10.1, 6.183], [6.773, 6.34, 7.581], [10.458, 5.269, 15.034], [10.166, 7.779, 10.007], [9.26, 3.594, 6.097], [5.319, 1.043, 6.673], [2.625, 3.075, 9.544], [3.029, 7.772, 10.683], [3.48, 1.046, 11.463], [9.29, 6.03, 7.778], [9.034, 8.709, 6.069], [0.013, 8.662, 5.42], [8.076, 6.075, 6.697], [2.578, 8.879, 5.76], [1.52, 6.485, 5.671], [8.101, 0.973, 6.172], [1.315, 0.751, 17.083], [8.805, 5.054, 10.971], [10.203, 7.494, 11.631], [8.006, 1.216, 12.488], [3.565, 8.89, 8.189], [4.25, 2.17, 6.277], [4.729, -0.003, 11.371], [8.671, 3.654, 11.807], [7.476, 5.764, 23.449], [2.582, 4.448, 20.047], [4.763, 6.001, 23.549], [1.545, 6.014, 19.05], [8.789, 5.87, 17.49], [6.662, 1.075, 20.116], [7.98, 8.005, 19.381], [4.88, 2.098, 23.588], [8.787, 0.649, 23.591], [7.986, 0.896, 15.857], [8.085, 4.149, 20.286], [8.198, 2.17, 19.402], [8.153, 3.836, 15.864], [7.545, 7.691, 22.762], [1.981, 3.957, 21.98], [5.842, 7.714, 23.982], [0.561, 3.881, 23.568], [7.539, 5.276, 10.051], [9.002, 0.354, 18.882], [3.446, 4.465, 16.68], [3.207, 1.255, 20.09], [1.381, 9.135, 16.404], [8.908, 1.728, 21.241], [2.869, 8.661, 17.638], [10.138, 9.471, 23.384], [3.694, 2.729, 17.769], [4.609, 5.642, 19.857], [3.625, 5.79, 18.069], [8.831, 5.968, 19.52], [8.604, 8.449, 24.155], [8.89, 6.574, 21.618], [9.754, 5.5, 23.142], [6.271, 2.347, 22.155], [3.432, 9.381, 19.493], [3.294, 2.507, 22.506], [5.474, 5.788, 21.734], [0.953, 2.249, 21.339], [2.909, 5.413, 22.986], [3.558, 0.39, 23.748], [9.063, 9.404, 21.673], [6.965, 4.269, 22.0], [4.73, 10.478, 18.416], [3.777, 9.702, 21.472], [1.538, 3.577, 16.734], [10.837, 7.16, 23.628], [4.753, 9.328, 23.218], [9.689, 0.566, 16.914], [9.961, 4.376, 16.816], [5.211, 4.048, 24.063], [6.071, 0.408, 23.708], [8.598, 3.688, 23.047], [10.417, 10.24, 15.151], [1.311, 9.946, 19.858], [9.936, 9.21, 19.647], [6.33, 7.921, 17.222], [9.965, 2.193, 22.925], [5.254, 3.78, 20.102], [0.786, 0.743, 23.536], [10.535, 7.262, 19.552], [6.644, 2.446, 16.066], [7.407, 0.508, 22.082], [4.948, 1.912, 19.243], [2.851, 9.903, 15.141], [3.457, 7.741, 23.444], [2.267, 0.611, 22.015], [6.491, 6.569, 13.792], [1.873, 7.218, 22.237], [6.378, 9.162, 21.815], [0.685, 5.551, 21.58], [2.666, 5.377, 14.929], [1.415, 9.187, 22.351], [10.19, 9.13, 17.548], [9.66, 2.49, 17.783], [2.763, 7.131, 20.346], [1.217, 6.223, 17.031], [2.812, 1.651, 15.277], [6.652, 2.446, 17.995], [4.208, 7.884, 13.274], [6.541, 5.994, 19.049], [4.987, 4.695, 11.772], [5.062, 1.243, 15.648], [3.091, 5.651, 12.227], [6.989, 5.93, 15.871], [6.586, 8.775, 12.218], [6.29, 8.998, 14.663], [8.429, 9.968, 13.822], [2.121, 8.99, 12.916], [10.522, 4.664, 18.942], [4.879, 9.543, 16.357], [1.557, 2.331, 18.808], [5.702, 4.114, 9.966], [5.284, 4.148, 15.925]]}, "notes_on_the_results": {"known_limit": "Where our DFT code holds a lanthanide's 4f shell in the core, it uses pslibrary's PAW files with an added f projector. That projector was set by agreement with VASP, so a repeat in VASP isn't wholly independent. "}, "run_times": ["melt and quench of 2 cells with the learned potential PET-MAD, 64 runs (164 atoms): 2,258 to 6,462 s each on 4 vCPUs (AMD EPYC, Intel Xeon).", "r²SCAN relaxation in our DFT code, 128 runs (164 atoms): 135 to 974 s each on 16 vCPUs (AMD EPYC, Intel Xeon).", "HSE06 single point in our DFT code, 4 runs (164 atoms): 419 to 680 s each on 16 vCPUs (AMD EPYC, Intel Xeon)."]}